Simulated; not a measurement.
{"material": "Ru(0001) on AlPO₄(10−12) (berlinite structure)", "family": "metal films on oxides and halides", "design": {"metal": "Ru(0001)", "substrate": "AlPO4(10-12)"}, "interface": "Ru(0001) on AlPO₄(10−12) (berlinite structure)", "metal_structure": "hcp", "model": "A clean film on a clean face, at 0 K. It is strained to a common cell with at least six of its atoms to a layer, and never to a smaller one or a multiple of that, even where the two lattices match, so it usually meets the face at many different sites. The work of adhesion is the work to part them, or twice the metal's surface energy if that is less. The contact angle follows from it by the Young–Dupré equation.", "method": "r²SCAN+rVV10 with PAW, in the DFT code. The learned potential PET-MAD searched for the face's reconstruction and the film's placing, and DFT relaxed the lowest that it found, with the ceramic's lower half held and the film's outer layers rigid. There is no dipole correction. The search had left different reconstructions on the slab's top and its underside, and the film was laid on each. The first is the top's, and the second is the underside's, copied to the top. The work is counted from the more stable interface, which is the second, to the lower of the two bare slabs and of the two free films. The structures, the distances and the work before the sides relax are that interface's. The ceramic's surface energy is that of a slab with the lower of those two reconstructions on both sides, by r²SCAN+rVV10, with its own PAW datasets and a smooth cutoff centred on 540 eV. The metal's surface energy is for the film's own strain, by r²SCAN+rVV10, with its own PAW datasets and a smooth cutoff centred on 450 eV. The crystal was strained in the plane as the film is, and its planes' spacing was relaxed. A slab of eight such planes, with one cell in the plane and so no room to reconstruct, was relaxed, and counted from that crystal. With no strain that method gives 3.24 J/m², against 3.24 at 450 eV in the DFT code. Each material's crystal and the ceramic's surface energy were calculated once beforehand, and aren't among this design's timed runs. The crystals are from the DFT code.", "check_against_measurements": {"summary": "The work of adhesion was compared with published wetting, mostly read at second hand (Harding 1970, Ogino 1973, Li 1992, Gladkikh 2015, and others). Nearly all is of liquid drops, whose works were divided by 0.78, the median ratio of the liquids' measured tensions to the calculated surface energies. On 46 pairs, changes were 0.73 J/m² off, against 0.84 for predicting none, but changes of substrate alone were no better than predicting none, and Fe, Co and Ni on silica came out about 1 J/m² too low. So the least change is supported only for a change of metal. A single contact angle, fitted to all pairs, does better, at 0.60. Pairs that reacted in the laboratory were left out, though some are allowed here, such as Ti on MgO. The angle was not scored, and the height and the barrier are unchecked. Three pairs that were found later, on Y₂O₃ and BaTiO₃, were missed by 0.4 to 0.6 J/m², and leave those figures nearly as they are. Only 16 of the listed crystals were compared, so the rest are unchecked, as are films of Sb, Bi and compounds.", "properties": {"work of adhesion": {"bar": "missed, with an error in a change of 0.73 J/m² where at most 0.45 was allowed, and 73% of signs right where 80% were needed", "least_change_taken_as_resolved": "0.8 J/m²"}}, "failed": {"a work of adhesion's change between two substrates": "an error in a change of 0.68 J/m², against a bar of 0.45 and 0.60 for predicting no change"}}, "caution": "Some of these results are doubtful; see the notes after them.", "work_of_adhesion_J_per_m2": 1.0, "work_to_part_J_per_m2": 1.0, "work_to_part_before_sides_relax_J_per_m2": 1.8, "work_to_part_by_PET_MAD_J_per_m2": 0.56, "given_back_as_sides_relax_J_per_m2": {"film": 0.02, "ceramic": 0.79}, "contact_angle_degrees": 134, "metal_surface_energy_J_per_m2": 3.23, "ceramic_surface_energy_mean_of_both_faces_J_per_m2": 1.08, "first_layer_above_highest_ceramic_atom_angstrom": 2.06, "first_layer_to_nearest_ceramic_atom": {"Ru–O": {"least_angstrom": 2.06, "mean_angstrom": 2.85, "film_atoms": 10, "film_atoms_near_the_least": 2, "near_means_within_angstrom": 0.35}, "Ru–Al": {"least_angstrom": 2.66, "mean_angstrom": 3.52, "film_atoms": 10, "film_atoms_near_the_least": 3, "near_means_within_angstrom": 0.35}, "Ru–P": {"least_angstrom": 3.3, "mean_angstrom": 3.68, "film_atoms": 10, "film_atoms_near_the_least": 5, "near_means_within_angstrom": 0.35}}, "in_the_top_angstrom_of_a_cell_of_the_bare_face": "5 O, for the reconstruction under the film", "area_angstrom2": 67.5, "film_principal_strains": [0.0477, 0.0236], "angle_as_laid_between_film_shortest_in_plane_bond_and_face_shortest_repeat_degrees": 29.4, "k_mesh": [5, 2, 1], "electron_barrier_with_HSE06_edges_eV": 2.99, "ceramic_HSE06_gap_on_its_mesh_eV": 7.84, "barrier_range_over_the_middle_atoms_eV": 0.6, "barrier_definition": "The bulk's HSE06 conduction edge, lined up on the electrostatic potential at the slab's middle atoms, less the slab's r²SCAN+rVV10 Fermi level. The range is the span of those atoms' line-ups. That span is between single sites of a thin, relaxed slab, and isn't the mean's error. In 173 test designs the innermost atoms alone moved the mean by at most about 0.25 eV.", "crystals": ["AlPO₄ is indexed in P3221, with a = 4.892 Å, c = 10.889 Å, as DFT relaxed it. It started from the Crystallography Open Database's entry 9006404, which PET-MAD relaxed first."], "structure_relaxed_by_PET_MAD": {"cell_angstrom": [[-1.635, 4.611, 0.0], [-13.004, -4.611, 0.0], [0.0, 0.0, 28.125]], "elements": ["O", "O", "Al", "P", "O", "O", "O", "O", "Al", "P", "O", "O", "O", "O", "P", "Al", "O", "O", "O", "O", "Al", "P", "O", "O", "O", "O", "Al", "P", "O", "O", "O", "O", "P", "Al", "O", "O", "O", "O", "Al", "P", "O", "O", "O", "O", "Al", "P", "O", "O", "O", "O", "P", "Al", "O", "O", "Ru", "Ru", "Ru", "Ru", "Ru", "Ru", "Ru", "Ru", "Ru", "Ru", "Ru", "Ru", "Ru", "Ru", "Ru", "Ru", "Ru", "Ru", "Ru", "Ru", "Ru", "Ru", "Ru", "Ru", "Ru", "Ru", "Ru", "Ru", "Ru", "Ru", "Ru", "Ru", "Ru", "Ru", "Ru", "Ru", "Ru", "Ru", "Ru", "Ru"], "positions_angstrom": [[-1.717, 0.103, 5.5], [-8.666, -0.375, 5.698], [-10.153, 0.272, 6.578], [-2.865, 0.334, 6.524], [-6.642, 1.108, 6.206], [-12.234, -3.357, 6.301], [-3.799, -0.872, 6.6], [-11.198, -1.119, 6.672], [-0.454, 0.154, 6.848], [-7.737, 0.216, 6.794], [-3.781, 1.554, 6.367], [-9.745, -3.112, 6.532], [-1.946, 0.547, 7.758], [-8.841, 1.001, 7.563], [-11.101, -2.605, 7.008], [-5.375, 2.04, 6.966], [-7.082, -0.817, 7.722], [-1.296, 3.596, 7.93], [-11.295, -2.778, 8.524], [-5.792, 1.951, 8.684], [-7.218, -1.161, 9.461], [-1.533, 3.453, 9.464], [-3.398, -0.469, 9.555], [-10.554, -0.31, 9.564], [-2.412, 2.233, 9.752], [-8.168, -2.576, 9.836], [-11.553, -1.703, 9.888], [-5.867, 2.903, 9.888], [-0.629, 0.097, 9.94], [-8.13, 0.198, 10.116], [-13.196, -1.266, 10.177], [-5.647, -1.242, 10.145], [-9.575, 0.611, 10.31], [-2.254, 0.604, 10.239], [-5.366, 2.152, 11.146], [-11.054, -2.523, 11.379], [-9.887, 0.552, 11.846], [-2.714, 0.698, 11.944], [-5.63, 1.942, 12.851], [-11.37, -2.609, 12.878], [-1.811, 2.615, 13.304], [-7.347, -1.474, 12.017], [-12.149, -3.876, 13.221], [-6.662, 0.553, 13.377], [-8.385, -2.669, 12.891], [-2.656, 1.332, 13.327], [-12.112, -1.368, 13.35], [-5.063, -1.325, 13.297], [-9.975, -2.609, 13.596], [-4.128, 1.759, 13.743], [-6.546, -0.965, 13.228], [-13.673, -0.849, 14.06], [-2.162, 0.26, 14.276], [-7.372, -1.854, 14.245], [-4.286, 1.864, 16.303], [-3.787, 4.69, 16.326], [-6.858, 0.938, 16.359], [-6.386, 3.716, 16.362], [-9.478, 0.01, 16.401], [-8.98, 2.774, 16.368], [-12.047, -0.905, 16.334], [-11.591, 1.877, 16.326], [-14.626, -1.807, 16.349], [-14.166, 0.959, 16.336], [-5.822, 2.174, 18.363], [-5.346, 4.965, 18.354], [-8.428, 1.264, 18.387], [-7.954, 4.027, 18.377], [-11.049, 0.352, 18.379], [-10.554, 3.082, 18.381], [-13.633, -0.583, 18.361], [-13.142, 2.175, 18.378], [-3.256, 3.114, 18.353], [-15.749, 1.246, 18.374], [-4.26, 1.868, 20.498], [-3.777, 4.634, 20.498], [-6.86, 0.946, 20.498], [-6.377, 3.712, 20.498], [-9.461, 0.024, 20.498], [-8.978, 2.79, 20.498], [-12.062, -0.898, 20.498], [-11.579, 1.868, 20.498], [-14.663, -1.821, 20.498], [-14.18, 0.946, 20.498], [-5.832, 2.175, 22.625], [-5.35, 4.941, 22.625], [-8.433, 1.253, 22.625], [-7.95, 4.019, 22.625], [-11.034, 0.331, 22.625], [-10.551, 3.097, 22.625], [-13.635, -0.591, 22.625], [-13.152, 2.175, 22.625], [-3.232, 3.097, 22.625], [-15.752, 1.253, 22.625]]}, "structure_relaxed_by_DFT": {"cell_angstrom": [[-1.635, 4.611, 0.0], [-13.004, -4.611, 0.0], [0.0, 0.0, 28.125]], "elements": ["O", "O", "Al", "P", "O", "O", "O", "O", "Al", "P", "O", "O", "O", "O", "P", "Al", "O", "O", "O", "O", "Al", "P", "O", "O", "O", "O", "Al", "P", "O", "O", "O", "O", "P", "Al", "O", "O", "O", "O", "Al", "P", "O", "O", "O", "O", "Al", "P", "O", "O", "O", "O", "P", "Al", "O", "O", "Ru", "Ru", "Ru", "Ru", "Ru", "Ru", "Ru", "Ru", "Ru", "Ru", "Ru", "Ru", "Ru", "Ru", "Ru", "Ru", "Ru", "Ru", "Ru", "Ru", "Ru", "Ru", "Ru", "Ru", "Ru", "Ru", "Ru", "Ru", "Ru", "Ru", "Ru", "Ru", "Ru", "Ru", "Ru", "Ru", "Ru", "Ru", "Ru", "Ru"], "positions_angstrom": [[-1.717, 0.103, 5.5], [-8.666, -0.375, 5.698], [-10.153, 0.272, 6.578], [-2.865, 0.334, 6.524], [-6.642, 1.108, 6.206], [-12.234, -3.357, 6.301], [-3.799, -0.872, 6.6], [-11.198, -1.119, 6.672], [-0.454, 0.154, 6.848], [-7.737, 0.216, 6.794], [-3.781, 1.554, 6.367], [-9.745, -3.112, 6.532], [-1.946, 0.547, 7.758], [-8.841, 1.001, 7.563], [-11.101, -2.605, 7.008], [-5.375, 2.04, 6.966], [-7.082, -0.817, 7.722], [-1.296, 3.596, 7.93], [-11.295, -2.778, 8.524], [-5.792, 1.951, 8.684], [-7.218, -1.161, 9.461], [-1.533, 3.453, 9.464], [-3.398, -0.469, 9.555], [-10.554, -0.31, 9.564], [-2.412, 2.233, 9.752], [-8.168, -2.576, 9.836], [-11.553, -1.703, 9.888], [-5.867, 2.903, 9.888], [-0.629, 0.097, 9.94], [-8.133, 0.199, 10.096], [-13.194, -1.264, 10.161], [-5.646, -1.23, 10.118], [-9.577, 0.612, 10.322], [-2.26, 0.602, 10.26], [-5.376, 2.152, 11.14], [-11.04, -2.575, 11.321], [-9.879, 0.548, 11.85], [-2.765, 0.655, 11.93], [-5.638, 1.955, 12.862], [-11.374, -2.62, 12.825], [-1.828, 2.613, 13.181], [-7.348, -1.487, 12.0], [-12.161, -3.875, 13.186], [-6.678, 0.563, 13.328], [-8.377, -2.681, 12.921], [-2.664, 1.333, 13.298], [-12.129, -1.363, 13.222], [-5.066, -1.304, 13.276], [-9.99, -2.599, 13.555], [-4.128, 1.767, 13.73], [-6.552, -0.956, 13.206], [-13.682, -0.88, 13.982], [-2.148, 0.285, 14.252], [-7.369, -1.832, 14.23], [-4.272, 1.872, 16.271], [-3.754, 4.702, 16.307], [-6.86, 0.944, 16.322], [-6.378, 3.737, 16.316], [-9.478, 0.027, 16.332], [-8.974, 2.794, 16.346], [-12.061, -0.87, 16.298], [-11.587, 1.878, 16.289], [-14.586, -1.75, 16.323], [-14.155, 0.951, 16.302], [-5.833, 2.208, 18.3], [-5.345, 4.98, 18.298], [-8.427, 1.265, 18.322], [-7.937, 4.058, 18.318], [-11.024, 0.372, 18.32], [-10.562, 3.126, 18.318], [-13.626, -0.559, 18.311], [-13.145, 2.203, 18.314], [-3.241, 3.127, 18.306], [-15.746, 1.286, 18.326], [-4.254, 1.891, 20.389], [-3.771, 4.657, 20.389], [-6.855, 0.968, 20.389], [-6.372, 3.735, 20.389], [-9.455, 0.046, 20.389], [-8.972, 2.813, 20.389], [-12.056, -0.876, 20.389], [-11.573, 1.891, 20.389], [-14.657, -1.798, 20.389], [-14.174, 0.968, 20.389], [-5.827, 2.198, 22.517], [-5.344, 4.964, 22.517], [-8.427, 1.276, 22.517], [-7.944, 4.042, 22.517], [-11.028, 0.354, 22.517], [-10.545, 3.12, 22.517], [-13.629, -0.568, 22.517], [-13.146, 2.198, 22.517], [-3.226, 3.12, 22.517], [-15.746, 1.276, 22.517]]}, "notes_on_the_results": {"warnings": ["The face's reconstructions come from short searches, so the film or the bare face may prefer yet another.", "To fit the cell, the film's area is enlarged by over 5%. The metal's surface energy is that strained film's. The comparison with measurements used unstrained ones, so it doesn't test this one.", "The work to part, the contact angle and any cap on the work of adhesion are the strained film's too. A thick film or a drop would shed the strain, and its values would need a less strained cell."]}, "run_times": ["search of a film's placings with PET-MAD (94 atoms): 204 s on 16 vCPUs (AMD EPYC).", "r²SCAN+rVV10 relaxation of a slab, 5 runs (40 to 94 atoms): 39 to 429 s each on 16 vCPUs (AMD EPYC, Intel Xeon).", "r²SCAN+rVV10 single point of a bare slab, 2 runs (54 atoms): 33 to 46 s each on 16 vCPUs (Intel Xeon).", "r²SCAN+rVV10 single point of a bare film in the DFT code, 2 runs (40 atoms): 48 to 60 s each on 16 vCPUs (Intel Xeon).", "r²SCAN+rVV10 single point of a joined cell, 2 runs (94 atoms): 52 to 86 s each on 16 vCPUs (AMD EPYC, Intel Xeon).", "r²SCAN+rVV10 single point of a crystal (18 atoms): 4 s on 16 vCPUs (AMD EPYC).", "HSE06 single point of a crystal (18 atoms): 16 s on 16 vCPUs (Intel Xeon).", "search of a film's placings with PET-MAD (94 atoms): 81 s on 16 vCPUs (AMD EPYC).", "r²SCAN+rVV10 relaxation of a joined cell (94 atoms): 169 s on 16 vCPUs (AMD EPYC).", "r²SCAN+rVV10 relaxation of a bare slab, 3 runs (54 atoms): 43 to 341 s each on 16 vCPUs (AMD EPYC, Intel Xeon).", "r²SCAN+rVV10 relaxation of a bare film in the DFT code, 2 runs (40 atoms): 75 to 107 s each on 16 vCPUs (AMD EPYC, Intel Xeon).", "r²SCAN+rVV10 relaxation of a metal's crystal and slab, 2 runs (2 to 8 atoms): 16 to 19 s each on 16 vCPUs (AMD EPYC)."]}